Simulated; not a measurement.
{"formula": "Ba3Rh4Zn4", "space_group": "I-43m", "property": "relaxed structure and formation energy", "method": {"name": "r²SCAN", "program": "dft", "known_error": "On alloys and other crystals with few anions or none in our tests, it missed measured formation enthalpies by 0.05 eV per atom and volumes by 1.5% on average. Its competing phases and elements may have used any of our builds. Put on one zero, their energies agreed within 0.13 meV per atom in nine of ten, but about one magnetic run in fifty ended in another state."}, "notes": ["A learned potential took the relaxation's first steps, and DFT finished it. No distortion of lower symmetry was looked for, except any that an order of spins or orbitals brings, so the crystal may be unstable against one.", "The hull is built from a list of measured and predicted phases of these elements, in the same method. Most of those were relaxed by a learned potential and then loosely by DFT, which in a few left the potential's cell as it was.", "In our tests the cohesive energies of 22 transition metals missed by 0.4 eV per atom on average, and a compound carries its elements' errors in proportion.", "The formation energy is relative to bcc Ba, fcc Rh and hcp Zn.", "Our list of phases has no other structure of this formula, so none was compared."], "caution": "Some of these results are doubtful; see the notes after them.", "structure": {"cell": {"a": 7.881}, "sites": [["Ba", "6b", 0, 0.5, 0.5], ["Rh", "8c", 0.1231, 0.1231, 0.1231], ["Zn", "8c", 0.3077, 0.3077, 0.3077]], "relaxed_in": "r²SCAN", "before_relaxation": {"source": "a calculated one from the Open Quantum Materials Database", "space_group": "I-43m", "cell": {"a": 7.97}, "sites": [["Ba", "6b", 0, 0.5, 0.5], ["Rh", "8c", 0.1224, 0.1224, 0.1224], ["Zn", "8c", 0.3068, 0.3068, 0.3068]]}}, "values": {"formation_energy_eV_per_atom": -0.416, "energy_above_hull_meV_per_atom": 0, "cohesive_energy_eV_per_atom": 3.49, "band_gap_eV": 0.0, "states_at_fermi_level_per_eV_per_atom": 0.07, "unenhanced_sommerfeld_coefficient_mJ_per_K2_per_mol_of_atoms": 0.16, "density_g_per_cm3": 7.36, "volume_Å3_per_atom": 22.25, "magnetic_order": "none", "dimensions_of_bonding": 3, "is_polar": false, "nearest_neighbours_Å": {"Rh–Zn": 2.52, "Ba–Zn": 3.24}, "neighbours": {"Ba": "8 Zn (4 at 3.24 and 4 at 3.75 Å), 4 Rh at 3.27 Å and 4 Ba at 3.94 Å", "Rh": "4 Zn (1 at 2.52 and 3 at 2.60 Å), 3 Rh at 2.74 Å and 3 Ba at 3.27 Å", "Zn": "4 Rh (1 at 2.52 and 3 at 2.60 Å) and 6 Ba (3 at 3.24 and 3 at 3.75 Å)"}, "lowest_mixture_of_other_formulas": [{"formula": "Ba2RhZn", "space_group": "P6_3/mmc", "share_of_atoms": 0.545, "formation_energy_eV_per_atom": -0.351, "structure_is_from": "OQMD"}, {"formula": "RhZn", "space_group": "Pm-3m", "share_of_atoms": 0.455, "formation_energy_eV_per_atom": -0.436, "structure_is_from": "the Materials Project"}], "energy_above_that_mixture_meV_per_atom": -26}, "notes_on_the_results": {"notes": ["The states at the Fermi level are averaged over about 0.1 eV. Its bands overlap so little that this average may be what gives it most of them, so they and the Sommerfeld coefficient are only rough.", "The relaxed crystal is itself among the listed phases, one from OQMD.", "No lower state came from starting with parallel spins.", "It has no gap, as the valence and conduction bands overlap, by at least 0.05 eV.", "Its bands, in r²SCAN, touch or overlap only slightly, and that functional can close a real gap."]}, "run_times": {"relaxation_and_ground_state": ["The learned potential PET-MAD, first guess at the structure, which DFT may not use (11 atoms): 12 s on 4 vCPUs (Intel Xeon).", "r²SCAN single point, 5 runs (11 atoms): from 7 s (5×5×5 k-mesh, light settings) to 18 s (8×8×8 k-mesh) on 4 vCPUs (AMD EPYC), summing to 66 s.", "r²SCAN relaxation (11 atoms, 6×6×6 k-mesh, 4 steps): 22 s on 4 vCPUs (AMD EPYC).", "r²SCAN single point with band energies, 3 runs (11 atoms, 6×6×6 k-mesh): from 15 s (bands at 8 k-points) to 31 s (bands at 50 k-points) on 4 vCPUs (AMD EPYC), summing to 62 s.", "r²SCAN single point with band energies (11 atoms, 6×6×6 k-mesh, bands at 132 k-points): 19 s on 16 vCPUs (AMD EPYC).", "Together these used 16 vCPU-minutes."]}}